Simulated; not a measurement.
{"property": "capture of carriers at a defect's level", "host": "β-Si₃N₄", "formula": "Si3N4", "space_group": "P6_3/m", "defect": "Mg on a site of Si next to Ti on a site of Si", "symbol": "Mg_Si–Ti_Si", "level": "(-2/-3)", "series": ["Capture at the levels of Mg_Si–Ti_Si in β-Si₃N₄", "Capture at the (-2/-3) level of Mg_Si in β-Si₃N₄, alone and with a neighbouring defect", "Capture at the (-2/-3) level of Ti_Si in β-Si₃N₄, alone and with a neighbouring defect"], "method": "Every value is calculated by DFT, and not measured, in our plane-wave PAW DFT code. Each is under its method's name: the screened hybrid HSE06; DD-r²SCAN, which is r²SCAN with a share of 1/ε∞ = 0.248 of unscreened exact exchange; the middle-range hybrid HISS; or plain r²SCAN, whose gap is too narrow. The cell has 168 sites, on r²SCAN's lattice, with one mean-value k-point and smooth cutoffs centred on 480 eV (HSE06 and HISS) and 510 eV (DD-r²SCAN and r²SCAN). Each charge's start came from a search of many sites, shapes and spins in r²SCAN and HSE06, on an earlier build. HSE06 relaxed those starts. To find two states that a downhill path joins, one charge's structure is then given the other charge and relaxed. Each method relaxed both states at those spins, and followed each along the line through the minima, with closed shells kept unpolarised. Lower electronic states were searched for at both minima's structures, and not at the other points. The points take a looser SCF tolerance than the default, which moved a test's energy by under 0.2 meV. Where the carrier leaves its orbital on the defect, the difference of the two curves is extended as a straight line. Levels have Kumagai and Oba's correction (Phys. Rev. B 89, 195205), and count from that method's own band edges. The ions beyond the cell are added, as a second vibration that a point charge displaces, to the relaxation energies, Huang–Rhys factors, light, barriers and cross-sections. Cross-sections follow Alkauskas, Yan and Van de Walle (Phys. Rev. B 90, 075202), on each method's anharmonic curves. All take HSE06's electron–phonon coupling with the bands within 26 meV of the edge, uncorrected for the cell's charge, and a point charge's Sommerfeld factor at HSE06's harmonic mean mass. That analysis is by our own code. There is no spin–orbit coupling, dispersion term, vibrational entropy or narrowing of the gap by vibrations.", "lab_check": {"result": "This kind missed most of the marks that were set before it was compared with measurements. Only its levels passed. The figures are HSE06's, mostly for Si, Ge and GaN, and no gate oxide or silicon nitride was checked.", "levels": "Passed in HSE06 and DD-r²SCAN, and missed in the other two. 55 of 57 were found, and missed by 0.13 eV on average (10% of the gap), and by up to 0.67. DD-r²SCAN's missed by 0.13, HISS's by 0.18 and r²SCAN's by 0.28. Differences within a host missed by 0.14 eV, which is 90% of their mean size, though those over 0.2 eV had the right sign in 93% of pairs. The only three in oxides (Ga₂O₃ and ZnO) were all about 0.4 eV too shallow (34 to 71% of their depth). HSE06's gaps of GaN and AlN are 8% too narrow, and the other hybrids' 5 to 16% too wide. Oxides' gaps may be further off.", "relaxation_energies": "Missed. 20 were too large by 0.17 eV on average (53% of the measured mean), as an offset and not a factor, and the other hybrids' were larger still. In GaN about 0.07 eV of that comes from how the measured ones are defined. Changes within a host were good to 28%, and those over 0.1 eV had the right sign in 96% of pairs. Ten phonon energies were 37% too low, largely as they leave out the ions beyond the cell.", "light": "Missed. All 16 energies were too low, by 0.45 eV on average (17%; DD-r²SCAN's missed by 12% and HISS's by 11%) and by up to 1.3 in ZnO, though changes over 0.2 eV within a host all had the right sign. Ten widths in GaN were within 11% on average, but their order was unreliable.", "cross_sections": "Missed badly. 30 of 44 got a value. The 16 that release under three times their relaxation energy were off by a median factor of 10, and by up to 10⁵. The other 14 were off by a median factor of about 6,000, and by up to 10¹⁰ or more, nearly all too low, as were all 7 at attractive centres.", "barriers": "Missed. The cross-sections' own had a value for only 11, which missed by 0.02 eV on average, or as much as their size. Of the 16 classical barriers on the curves, 8 were under 0.1 eV, and the rest were 0.12 to 2.3 eV. So a high barrier or a small cross-section here doesn't show that the real capture is slow."}, "known_error": "A random sample, of 69 levels of 25 defects, was repeated in HSE06 in a cell about twice as large, at one k-point. In gaps over 2 eV the levels moved by 0.3% of the gap on average, the relaxation energies by 1.5% of their mean and the barriers by 5% of theirs. In narrower gaps those were 1.3%, 7% and 27%, the last mostly in a few cases. Cross-sections typically moved under twofold, but at worst by over 10⁵ (in Ge). By the later, fuller set of those repeats, about one in nine distances between the minima, and one in seven Huang–Rhys factors, moved by 10% or more. Searching 26 crossings in all coordinates changed their barriers by about 20% of their mean, and lowered 5 by over 0.1 eV. In a small cell, VASP's HSE06 repeated 172 sums of the two relaxation energies to 0.3% of their mean in the wider gaps, and to 0.5% in the narrower. In one more it ended in another electronic state, and was 55% higher. A barrier that rests on an extended curve is rough. Searching 61 defects again, with three times the random moves, found a lower state at 7 of their 183 stable charges (4%).", "definitions": "Q is the mass-weighted distance along the straight line from the higher charge's minimum (x = 0) to the lower's (x = 1). A charge's relaxation energy is its energy at the other's structure above its own minimum. Its phonon energy is from the cell's curvature along Q about that minimum, and its Huang–Rhys factor counts the phonons in its relaxation. A barrier on the curves is the least classical energy at which the two states meet, with the carrier at its band's edge. Tunnelling or a crossing off the line can make a real activation energy far lower, and a repulsive centre's field adds to it. Marcus's is (released − λ)²/4λ, for the mean relaxation energy λ, where the two are within twofold. A capture is inverted if it releases more than the final charge's relaxation energy. Light's energies are vertical ones, between the level and that band's edge. They're given where they lie in the gap and both charges keep the carrier on the defect, and don't show that it glows. A width is at half height, for a Gaussian. It takes one vibration along the line for all those in the cell, and so is narrower than they would give wherever soft and stiff ones both take part. A cross-section is for direct capture by many phonons alone, into one final structure, and is the coefficient over √(3kT/m), with the density-of-states mass. It leaves out capture through excited or hydrogen-like states, other vibrations, Auger capture and light, so a real one can be far larger. The carrier is taken to be in its band, though many oxides trap holes by themselves. A host's atom between the sites, with an empty site beside it, has sometimes just swung aside by about 1 Å, with its bonds whole. A small v is a vacancy.", "notes_with_values_in_HSE06_unless_they_name_another_method": ["Some of these results are doubtful; see the notes after them."], "band_gap_eV": {"HSE06": 5.77, "DD-r²SCAN": 6.95, "HISS": 6.62, "r²SCAN": 4.99}, "level_above_valence_band_eV": {"HSE06": 4.95, "DD-r²SCAN": 5.42, "HISS": 5.23, "r²SCAN": 4.46}, "distance_between_the_minima_u½Å": {"HSE06": 1.1, "DD-r²SCAN": 1.01, "HISS": 0.96, "r²SCAN": 1.26}, "longest_move_of_an_atom_Å": {"HSE06": 0.1, "DD-r²SCAN": 0.1, "HISS": 0.1, "r²SCAN": 0.11}, "part_of_each_relaxation_energy_from_ions_beyond_the_cell_eV": 0.21, "states": [{"charge": -2, "net_spin_μB": 0, "structure_in_HSE06": "One Mg lies on a 4-fold site of Si, with 4 N at 1.94 to 1.96 Å. One Ti lies on a 4-fold site of Si, with 4 N at 1.76 to 1.92 Å. Those two atoms are 3.10 Å apart.", "relaxation_energy_eV": {"HSE06": 0.75, "DD-r²SCAN": 0.79, "HISS": 0.82, "r²SCAN": 0.76}, "phonon_energy_meV": {"HSE06": 63, "DD-r²SCAN": 70, "HISS": 77, "r²SCAN": 54}, "Huang_Rhys_factor": {"HSE06": 10.0, "DD-r²SCAN": 9.8, "HISS": 9.6, "r²SCAN": 12.0}}, {"charge": -3, "net_spin_μB": 1, "structure_in_HSE06": "One Mg lies on a 4-fold site of Si, with 4 N at 1.93 to 1.96 Å. One Ti lies on a 4-fold site of Si, with 4 N at 1.85 to 1.97 Å. Those two atoms are 3.14 Å apart.", "relaxation_energy_eV": {"HSE06": 0.73, "DD-r²SCAN": 0.77, "HISS": 0.81, "r²SCAN": 0.69}, "phonon_energy_meV": {"HSE06": 59, "DD-r²SCAN": 67, "HISS": 73, "r²SCAN": 51}, "Huang_Rhys_factor": {"HSE06": 10.0, "DD-r²SCAN": 10.0, "HISS": 9.9, "r²SCAN": 11.0}}], "electron_capture": {"reaction": "Mg_Si–Ti_Si(-2) + e⁻ → Mg_Si–Ti_Si(-3)", "centre": "repulsive", "energy_released_eV": {"HSE06": 0.82, "DD-r²SCAN": 1.53, "HISS": 1.39, "r²SCAN": 0.52}, "barrier_on_the_curves_eV": {"HSE06": 0.0, "r²SCAN": 0.01}, "Marcus's_barrier_eV": {"HSE06": 0.0, "DD-r²SCAN": 0.18, "HISS": 0.1, "r²SCAN": 0.01}, "emitted_light_eV": {"HSE06": 0.09, "DD-r²SCAN": 0.76, "HISS": 0.58}, "its_width_at_0_K_eV": {"DD-r²SCAN": 0.6}, "absorbed_light_that_frees_the_carrier_eV": {"HSE06": 1.57, "DD-r²SCAN": 2.32, "HISS": 2.21, "r²SCAN": 1.28}, "doubts_on_the_cross_section": "A point charge overstates the repulsion of so heavy or weakly screened a carrier.", "direct_multiphonon_cross_section_at_300_K_cm²": {"HSE06": 8.6e-20, "DD-r²SCAN": 3.8e-21, "HISS": 1.3e-20, "r²SCAN": 9.1e-20}, "its_range_among_the_hybrids_in_decades": 1.4, "in_HSE06": {"coupling_eV_per_u½Å": 0.059, "coupling_taken_at": "Mg_Si–Ti_Si(-3)", "Sommerfeld_factor_at_300_K": 1.1e-05, "coefficient_at_300_K_cm³_per_s": 1.2e-12, "cross_section_cm²": {"150 K": 2.8e-21, "450 K": 4.1e-19}, "its_activation_energy_near_300_K_eV": 0.11}}, "hole_capture": {"reaction": "Mg_Si–Ti_Si(-3) + h⁺ → Mg_Si–Ti_Si(-2)", "centre": "attractive", "energy_released_eV": {"HSE06": 4.95, "DD-r²SCAN": 5.42, "HISS": 5.23, "r²SCAN": 4.46}, "barrier_on_the_curves_eV": {"HSE06": "over 2.5", "DD-r²SCAN": "over 2.5", "HISS": "over 2.5", "r²SCAN": "over 2.5"}, "Marcus's_barrier_eV": {"HSE06": "over 2.5", "DD-r²SCAN": "over 2.5", "HISS": "over 2.5", "r²SCAN": "over 2.5"}, "emitted_light_eV": {"HSE06": 4.19, "DD-r²SCAN": 4.63, "HISS": 4.41, "r²SCAN": 3.71}, "its_width_at_0_K_eV": {"HSE06": 0.58, "DD-r²SCAN": 0.61, "HISS": 0.63, "r²SCAN": 0.56}, "absorbed_light_that_frees_the_carrier_eV": {"HSE06": 5.67, "DD-r²SCAN": 6.19, "HISS": 6.04}, "doubts_on_the_cross_section": "In HSE06 the capture releases over three times its relaxation energy, where one vibration gives far too little, and other routes usually take over. An attractive centre often captures much faster through its hydrogen-like states.", "direct_multiphonon_cross_section_at_300_K_cm²": {"HSE06": "under 1e-24", "DD-r²SCAN": "under 1e-24", "HISS": "under 1e-24", "r²SCAN": "under 1e-24"}, "in_HSE06": {"coupling_eV_per_u½Å": 0.0027, "coupling_taken_at": "Mg_Si–Ti_Si(-2)", "Sommerfeld_factor_at_300_K": 62.0}}, "agreement_between_methods": {"the_level_lies": {"in the gap's upper half": "HSE06, DD-r²SCAN, HISS and r²SCAN"}, "the_lower_barrier_on_the_curves_is": {"the electron's": "HSE06, DD-r²SCAN, HISS and r²SCAN"}, "the_electron's_capture_is": {"inverted": "HSE06, DD-r²SCAN and HISS", "not inverted": "r²SCAN"}, "the_hole's_capture_is": {"inverted": "HSE06, DD-r²SCAN, HISS and r²SCAN"}, "range_of_λ_among_the_hybrids_as_percent_of_its_mean": 10}, "atoms_in_HSE06": {"orbital_that_takes_the_carrier": "By Löwdin's projections at x = 0.5 and one k-point, which can make like atoms differ, it has 76% on Ti1 (mostly d) and 5% on N1 (mostly p), and 1% on the half of the atoms that is furthest from the defect.", "bonds_and_near_distances_that_change_most_Å_from_-2_to_-3": ["N8–Ti1 2.961 → 2.862", "N1–Ti1 1.760 → 1.846", "N3–Ti1 1.899 → 1.960", "N2–Ti1 1.893 → 1.946", "N4–Ti1 1.917 → 1.967", "N4–Si1 1.710 → 1.673"], "columns": "atom | place at x = 0, in Å from the defect's middle | move to x = 1, in Å | moments at x = 0 and 1, in μB | Bader charges likewise", "nearest_atoms": ["Mg1 | 0.15 -1.35 -0.75 | -0.01 0.03 0.02 | 0.00 0.00 | 1.70 1.70", "Ti1 | -0.15 1.35 0.75 | -0.02 0.09 -0.01 | 0.00 0.73 | 2.12 1.86", "N1 | 0.11 -0.38 0.95 | -0.05 0.00 0.01 | 0.00 0.01 | -1.95 -2.11", "N2 | 1.63 1.99 0.73 | 0.05 0.04 0.00 | 0.00 0.01 | -2.17 -2.25", "N3 | -1.00 1.81 2.38 | -0.01 0.03 0.08 | 0.00 0.03 | -2.19 -2.29", "N4 | -1.00 1.75 -0.92 | -0.01 0.04 -0.09 | 0.00 0.03 | -2.20 -2.29", "N5 | 0.14 -0.35 -2.42 | 0.02 0.00 -0.01 | 0.00 0.00 | -2.39 -2.39", "N6 | 1.65 -2.59 -0.72 | -0.01 0.01 -0.01 | 0.00 0.00 | -2.38 -2.38", "N7 | -1.41 -2.52 -0.73 | 0.01 -0.01 0.00 | 0.00 0.00 | -2.38 -2.38", "N8 | 0.10 4.30 0.72 | 0.00 -0.01 0.00 | 0.00 0.00 | -2.40 -2.40", "Si1 | -0.11 1.28 -2.30 | 0.00 0.00 -0.02 | 0.00 0.01 | 3.20 3.20"]}, "curves_in_HSE06": {"columns": "x | Q in u½Å | the cell's energy in eV above its own minimum, of Mg_Si–Ti_Si(-2) | of Mg_Si–Ti_Si(-3). Brackets mark a point that the curve leaves out, as one charge's electrons are changing their state there or before it, and a dash one that wasn't obtained.", "points": ["-2.06 | -2.27 | 2.606 | (4.588)", "-1.53 | -1.69 | 1.407 | (3.292)", "-1.01 | -1.12 | 0.607 | 2.112", "-0.50 | -0.55 | 0.145 | 1.173", "0.00 | 0.00 | 0.000 | 0.520", "0.25 | 0.28 | 0.035 | 0.292", "0.50 | 0.55 | 0.140 | 0.129", "0.75 | 0.83 | 0.312 | 0.032", "1.00 | 1.10 | 0.548 | 0.000", "1.52 | 1.68 | 1.240 | 0.137", "2.09 | 2.30 | 2.286 | 0.594", "2.68 | 2.96 | 3.666 | 1.392", "3.32 | 3.66 | 5.442 | 2.590"]}, "host_crystal": {"primitive_cell_Å": ["0.0000 0.0000 -2.9061", "3.8027 -6.5865 0.0000", "-7.6055 0.0000 0.0000"], "supercell_matrix": [[0, 2, 1], [0, 1, -1], [-4, -1, 0]], "nearest_image_Å": 13.2, "means_over_directions_in_r²SCAN": {"optical_permittivity": 4.02, "static_permittivity": 7.75, "mean_longitudinal_optical_phonon_meV": 130}, "masses_of_one_band_and_valley_in_HSE06": {"electron": {"density_of_states": 0.71, "harmonic_mean": 0.47}, "hole": {"density_of_states": 1.0, "harmonic_mean": 0.96}}}, "notes_on_the_results": {"notes_with_values_in_HSE06_unless_they_name_another_method": ["In the search for starts this pair at -3 lay above its separated parts at every Fermi level, so there it isn't bound, and would last only while they can't move."]}, "run_times": ["HSE06 relaxation and search for lower electronic states in our DFT code, 3 runs (168 atoms): 17 to 25 s each on one H100.", "HSE06 in our DFT code: both charges' relaxations, the points of both curves, and the searches for lower electronic states (168 atoms): 176 s on one H100.", "HSE06 relaxation of the perfect supercell, and band edges in the primitive cell, in our DFT code (168 atoms): 27 s on one H200.", "HSE06 electron–phonon couplings with the band edges in our DFT code (168 atoms): 111 s on one H100.", "DD-r²SCAN in our DFT code: both charges' relaxations, the points of both curves, and the searches for lower electronic states (168 atoms): 203 s on one H100.", "DD-r²SCAN relaxation of the perfect supercell, and band edges in the primitive cell, in our DFT code (168 atoms): 17 s on one H200.", "HISS in our DFT code: both charges' relaxations, the points of both curves, and the searches for lower electronic states (168 atoms): 217 s on one H100.", "HISS relaxation of the perfect supercell, and band edges in the primitive cell, in our DFT code (168 atoms): 37 s on one H200.", "r²SCAN in our DFT code: both charges' relaxations, the points of both curves, and the searches for lower electronic states (168 atoms): 579 s on 32 vCPUs (AMD EPYC 9755).", "r²SCAN relaxation of the perfect supercell, and band edges in the primitive cell, in our DFT code (168 atoms): 12 s on 32 vCPUs (AMD EPYC)."]}